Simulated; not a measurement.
{"formula": "CsRb2BAs2", "space_group": "C2/c", "property": "orbital make-up of the electronic states", "method": {"name": "r²SCAN+rVV10, with Löwdin's projections of the states", "program": "our DFT code", "known_error": "In our tests on 61 crystals, our DFT code and VASP agreed within 0.05 eV on a centre and 1 point on a share nine times in ten, but another choice of orbitals often changes a share by 10 to 60% of itself, and typically moves a centre by 0.1 eV, or by 0.3 for an early metal's d and 0.7 for a metal's p."}, "notes": ["Our DFT code projects the states on free atoms' orbitals, made orthogonal by Löwdin's method, and our own script averages over energy, so counts and shares are approximate.", "A shell's centre is the mean energy of the middle 80% of its filled states, over all its element's atoms, and its marks are the means around their 10% and 90% points. Its count includes its share of the bonds, so a formally empty shell has one too.", "Energies are from the valence-band top, and states are counted down to −17 eV. A shell may have gaps between its marks, so its centre is a mean and needn't be a level. Weight in a distant band can pull a mark far out, and the centre too.", "The shares of the highest filled and the lowest empty state are means over any states that are degenerate with them. Those within 0.3 eV can differ, since a flatter band nearby can outweigh that state.", "The empty d shell of Cs isn't projected on, so the other atoms' shares take in part of that weight.", "These states are calculated without spin–orbit coupling, which would split Cs 5p and Rb 4p.", "The remaining notes are on the crystal's structure and ground state.", "The gap in r²SCAN+rVV10 is typically 20 to 30% too narrow, by our tests."], "caution": "Some of these results are doubtful; see the notes after them.", "structure": {"cell": {"a": 9.987, "b": 9.265, "c": 9.821, "beta": 110.89}, "sites": [["Cs", "4e", 0, 0.1579, 0.25], ["Rb", "8f", 0.2094, 0.4477, 0.9832], ["B", "4e", 0, 0.7771, 0.25], ["As", "8f", 0.1234, 0.225, 0.6452]], "relaxed_in": "r²SCAN+rVV10", "starting_structure": "a calculated one, made by putting other elements into a structure from the Materials Project or the Crystallography Open Database and relaxing it with the learned potential PET-OMat"}, "values": {"filled_shells": {"Cs 5p": {"electrons_per_atom": 6.0, "centre_eV": -9.11, "lower_mark_eV": -9.3, "upper_mark_eV": -9.0}, "Rb 4p": {"electrons_per_atom": 6.0, "centre_eV": -11.78, "lower_mark_eV": -12.0, "upper_mark_eV": -11.5}, "B 2p": {"electrons_per_atom": 2.5, "centre_eV": null, "lower_mark_eV": null, "upper_mark_eV": -1.7}, "As 4s": {"electrons_per_atom": 1.6, "centre_eV": -9.49, "lower_mark_eV": -11.2, "upper_mark_eV": -3.9}, "As 4p": {"electrons_per_atom": 4.2, "centre_eV": -1.43, "lower_mark_eV": -4.1, "upper_mark_eV": -0.2}}, "shares_within_0.3_eV_of_the_valence_band_top_percent": {"As 4p": 93, "B 2p": 1, "the rest": 7}, "shares_within_0.3_eV_of_the_conduction_band_bottom_percent": {"As 4s": 13, "B 2p": 6, "As 4p": 2, "the rest": 80}, "shares_of_the_highest_filled_state_percent": {"As 4p": 97, "the rest": 3}, "shares_of_the_lowest_empty_state_percent": {"As 4s": 17, "As 4p": 1, "the rest": 83}}, "ground_state": {"method": "r²SCAN+rVV10", "program": "our DFT code", "energy_above_hull_meV_per_atom": 1, "magnetic_order": "none"}, "notes_on_the_results": {"notes": ["Part of B 2p lies far down, among the s bands, which pull its lower mark down to −10.0 eV, and can pull its centre too, which comes out at −3.47 eV, so neither is given as a value.", "The highest energy at which Cs 5p holds most of the states is −8.81 eV, and the next band begins 4.15 eV above that. The highest energy at which Rb 4p holds most of the states is −11.56 eV, and the next band begins 0.55 eV above that.", "The rest of the states lies in shells that aren't named, such as most elements' outer s, or in no orbital, as between the atoms. At the conduction-band bottom it is so large that the named shells are a poor description. Most metals' empty p shells aren't projected on, so their neighbours' counts and shares take in part of that weight."]}, "run_times": {"this_property": ["Our DFT code, r²SCAN+rVV10 single point with density of states (12 atoms, 48 k-points, 486-point k-mesh for the density of states): 23 s on 16 vCPUs (AMD EPYC)."]}}